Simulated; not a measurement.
{"formula": "Cs2KFeOF5", "space_group": "I4mm", "property": "band gap", "method": {"name": "HSE06, without phonons or spin–orbit coupling", "program": "dft", "known_error": "In our tests on 44 magnetic insulators of 3d metals, HSE06 missed the measured gap, mostly an edge of absorption, by 0.7 eV on average, and was usually too wide."}, "notes": ["Whether the gap is direct is judged in the zone of the magnetic cell, which is twice as large as the crystal's primitive cell and folds its bands.", "Excitations within a partly filled d shell can absorb light far below this gap.", "The remaining notes are on the crystal's structure and ground state.", "r²SCAN+U can choose the wrong magnetic order, or give one to a crystal that really has none."], "caution": "The crystal's structure or ground state is in some doubt; see the notes after the results.", "structure": {"cell": {"a": 6.405, "c": 8.825}, "sites": [["Cs", "4b", 0, 0.5, 0], ["K", "2a", 0, 0, 0.25], ["Fe", "2a", 0, 0, 0.74], ["O", "2a", 0, 0, 0.5513], ["F", "2a", 0, 0, 0.9567], ["F", "8c", 0.2151, 0.2151, 0.7534]], "relaxed_in": "r²SCAN+U (U = 2.5 eV on Fe)", "starting_structure": "a calculated one from the Open Quantum Materials Database"}, "values": {"band_gap_eV": 3.66, "gap_type": "direct", "least_direct_gap_eV": 3.66, "sizes_of_the_largest_moments_within_atomic_spheres_μB": {"Fe": 3.13, "O": 0.1}}, "ground_state": {"method": "r²SCAN+U", "program": "dft", "energy_above_hull_meV_per_atom": 82, "band_gap_eV": 2.05, "magnetic_order": "antiferromagnetic", "kind_of_order_is_decided_in_this_method": false}, "notes_on_the_results": {"notes": ["The remaining notes are on the crystal's structure and ground state.", "The magnetic order is undecided, since the lowest states are too close to rank with confidence.", "The gap depends on the order: in r²SCAN+U and on the same k-points, another state, with a net moment of 4.0 μB per formula unit, has a gap that is 0.15 eV narrower."]}, "run_times": {"this_property": ["HSE06 single point with band energies (20 atoms, 32 k-points, bands at 1 k-point, spin-polarised): 30 s on 16 vCPUs (AMD EPYC)."]}}